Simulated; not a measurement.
{"material": "Pm-3n V₃Si(100) on P4₁32 Mo₃Al₂C(100)", "family": "joints between two conductors", "design": {"substrate": "Mo3Al2C", "film": "V3Si", "fit": 1}, "method": "One abrupt interface between two stoichiometric slabs in vacuum, at 0 K, with the film strained to the substrate. Indices are on the axes of each space group's standard setting. Each crystal was relaxed beforehand in r²SCAN+rVV10 in VASP. The learned potential PET-MAD ranked its faces and endings, and with D3 chose the arrangement, and but for magnetic metals and some other magnets set the film's thinning and inner displacements and each slab's far face, which DFT holds as they are. r²SCAN+rVV10 in our DFT code (PAW, 480 eV, dipole correction) relaxed up to 6 Å on each side of the interface, and the same atoms of each slab alone, for up to three pairs of endings. The values are those of the pair with the highest work of separation less the cost of its two cuts, which is the potential's less what the bare slabs gain in DFT.", "check_against_measurements": {"summary": "The works were compared with published values for 30 pairs. The 6 pairs of solid elements, whose values rest on estimated surface energies, were 0.27 J/m² off (root mean square), but the 24 of a metal on a carbide, nitride or boride, mostly measured as liquid drops and then raised by 28% (the median by which the solid metals' calculated surface energies exceed their liquids' measured surface tensions), were 1.3 J/m² too high on average, and their differences hardly beat predicting none (1.15 against 1.26 J/m²). The work functions of 41 faces, nearly all of elements, were 0.31 eV off, and 0.11 eV too low on average. Works between other compounds, and the distance, are unchecked. About a fifth of the library was added after this comparison: most of its magnets, ordered alloys and semimetals, every crystal of over 24 atoms, and those with Pr, Nd or a noble gas.", "properties": {"work of separation": {"bar": "missed, with an error in a change of 1.18 J/m², against a bar of 0.45 and 1.44 for predicting no change", "least_change_taken_as_resolved": "1.45 J/m²"}, "contact potential": {"bar": "missed, with an error in a change of 0.41 eV, against a bar of 0.30 and 0.82 for predicting no change", "least_change_taken_as_resolved": "0.45 eV"}}}, "warnings": ["V₃Si is taken to have no magnetic order, and so has no spin here, whether or not r²SCAN would give it a moment.", "Nothing tests how far the two crystals would react in time, or whether this interface could be grown. Other faces, endings or oxygen contents can give very different values."], "caution": "Some of these results are doubtful; see the notes after them.", "substrate": {"formula": "Mo3Al2C", "space_group": "P4_132", "lattice_lengths_A": [6.846, 6.846, 6.846], "face": "(100)", "cells_in_the_ending": 1, "outer_planes_before_relaxing": "MoC, MoAl at 0.5 Å, MoAl at 1.3 Å, MoC at 1.7 Å", "on_the_relaxed_bare_face": "each element's outermost atom lies at a depth of 0.0 Å for Mo, 0.1 Å for Al and 0.4 Å for C", "bare_work_function_eV": 4.22}, "film": {"formula": "V3Si", "space_group": "Pm-3n", "lattice_lengths_A": [4.673, 4.673, 4.673], "face": "(100)", "cells_in_the_ending": 1, "outer_planes_before_relaxing": "V, V₂Si at 1.2 Å, V at 2.3 Å", "on_the_relaxed_bare_face": "each element's outermost atom lies at a depth of 0.0 Å for V and 1.0 Å for Si", "note": "The lattice lengths are the unstrained crystal's, and the bare levels the strained film's.", "bare_work_function_eV": 3.83}, "fit": "2 cells of V₃Si(100) on 1 of Mo₃Al₂C(100), with [01-1] along [010], in 46.9 Å² and 82 atoms; the film is strained by +3.6% and +3.6% in the plane and −2.7% along its normal", "values": {"work_of_separation_J_per_m2": 5.25, "shortest_distance_across_A": 2.0, "contact_potential_eV": -0.39}, "standard_errors": {}, "definitions": {"work_of_separation_J_per_m2": "The energy to part the interface into two relaxed slabs, with the film still strained.", "shortest_distance_across_A": "The shortest distance between an atom of the substrate and one of the film.", "contact_potential_eV": "The film's work function less the substrate's, on the bare faces that join."}, "search": ["the learned potential PET-MAD, with D3's dispersion, relaxed 96 placings of 6 pairs of endings, and has a work of separation of 5.53 J/m² for this one", "Mo₃Al₂C ends, before relaxing and in one cell of its face, in MoC, MoAl at 0.5 Å, MoAl at 1.3 Å, MoC at 1.7 Å", "V₃Si ends, before relaxing and in one cell of its face, in V, V₂Si at 1.2 Å, V at 2.3 Å"], "other_endings": ["in the same DFT with V₃Si ending in V₂Si, V at 1.2 Å, V₂Si at 2.3 Å, which ranks 0.28 J/m² behind: contact potential +0.12 eV and work of separation 4.95 J/m², with a bare work function of 4.34 eV for V₃Si and V–C nearest across (its joined cell's furthest atom, of C, moved 0.49 Å)", "in the same DFT with Mo₃Al₂C ending in MoAl, MoC at 0.5 Å, MoAl at 1.0 Å, MoAl at 1.8 Å and V₃Si ending in V₂Si, V at 1.2 Å, V₂Si at 2.3 Å, which ranks 0.40 J/m² behind: contact potential +0.01 eV and work of separation 4.74 J/m², with a bare work function of 4.33 eV for Mo₃Al₂C, a bare work function of 4.34 eV for V₃Si and V–C nearest across (its joined cell's furthest atom, of V, moved 0.54 Å)"], "bonding": "shortest distance across 2.00 Å (V–C, the film's atom first); contacts within 1.17 times their covalent radii and 0.7 Å of both atoms' shortest: V–C 6.4 per nm² at 2.00–2.12 Å, V–Mo 14.9 per nm² at 2.41–3.16 Å, V–Al 6.4 per nm² at 2.51–2.60 Å, Si–Al 2.1 per nm² at 2.69 Å", "structure": {"cell_A": [[6.846, 0.0, 0.0], [0.0, 6.846, 0.0], [0.0, 0.0, 35.84]], "symbols": "Al Mo Mo Al Mo C Al Mo Mo Al Mo C Al Mo Mo Al Mo C Al Mo Mo Al Mo C Al Mo Mo Al Mo C Al Mo Mo Al Mo C Al Mo Mo Al Mo C V V Si V V V Si V V V Si V V V Si V V V Si V V V Si V V V Si V V V Si V V V Si V V V Si V", "substrate_atoms": 42, "positions_from_the_learned_potential_A": [[2.29, 1.86, 6.81], [6.74, 0.86, 7.15], [0.25, 4.29, 7.64], [4.65, 5.84, 7.5], [1.99, 6.47, 8.29], [5.95, 2.66, 7.91], [2.98, 3.89, 8.3], [4.39, 1.46, 8.62], [0.74, 2.01, 9.29], [6.35, 6.33, 9.39], [5.47, 3.73, 9.77], [2.57, 0.93, 9.73], [1.28, 4.64, 10.16], [3.78, 6.05, 10.32], [3.1, 2.55, 10.94], [5.6, 1.24, 11.09], [1.38, 0.32, 11.47], [4.26, 4.28, 11.45], [0.45, 2.96, 11.88], [5.95, 5.47, 12.03], [2.57, 4.8, 12.65], [3.88, 0.46, 12.77], [4.82, 3.1, 13.18], [0.87, 5.99, 13.17], [2.19, 2.18, 13.55], [6.5, 0.81, 13.7], [0.32, 4.28, 14.35], [4.65, 5.6, 14.48], [2.02, 6.51, 14.91], [6.01, 2.51, 14.89], [2.94, 3.9, 15.28], [4.22, 1.4, 15.38], [0.97, 2.08, 15.95], [6.35, 6.36, 16.17], [5.47, 3.71, 16.54], [2.7, 0.87, 16.65], [1.24, 4.72, 17.07], [3.73, 5.88, 17.13], [3.03, 2.73, 17.78], [5.39, 1.2, 17.84], [1.29, 0.37, 18.08], [4.35, 4.29, 18.35], [2.81, 4.85, 29.0], [1.29, 6.35, 29.0], [3.76, 0.46, 29.03], [5.48, 5.6, 28.06], [2.9, 6.45, 26.78], [4.64, 1.34, 26.79], [3.77, 3.9, 26.84], [5.48, 5.6, 25.72], [2.89, 4.78, 24.56], [1.22, 6.44, 24.56], [3.77, 0.47, 24.56], [5.45, 5.59, 23.43], [2.96, 6.44, 22.25], [4.58, 1.36, 22.22], [3.74, 3.88, 22.18], [5.44, 5.67, 21.18], [2.88, 4.76, 19.79], [1.24, 6.4, 20.34], [3.79, 0.45, 19.84], [5.92, 5.48, 18.73], [6.23, 1.42, 29.0], [4.71, 2.93, 29.0], [0.34, 3.89, 29.03], [2.05, 2.18, 28.06], [6.32, 3.02, 26.78], [1.22, 4.77, 26.79], [0.34, 0.47, 26.84], [2.06, 2.18, 25.72], [6.32, 1.35, 24.56], [4.65, 3.02, 24.56], [0.35, 3.9, 24.56], [2.09, 2.2, 23.36], [6.26, 3.0, 22.4], [1.29, 4.77, 22.41], [0.34, 0.49, 22.42], [2.1, 2.22, 20.74], [6.35, 1.24, 20.22], [4.74, 3.05, 19.91], [0.28, 4.01, 20.37], [0.52, 2.77, 18.44]], "relaxed_positions_A": [[2.29, 1.86, 6.81], [6.74, 0.86, 7.15], [0.25, 4.29, 7.64], [4.65, 5.84, 7.5], [1.99, 6.47, 8.29], [5.95, 2.66, 7.91], [2.98, 3.89, 8.3], [4.39, 1.46, 8.62], [0.74, 2.01, 9.29], [6.35, 6.33, 9.39], [5.47, 3.73, 9.77], [2.57, 0.93, 9.73], [1.28, 4.64, 10.16], [3.78, 6.05, 10.32], [3.1, 2.55, 10.94], [5.6, 1.24, 11.09], [1.38, 0.32, 11.47], [4.26, 4.28, 11.45], [0.45, 2.96, 11.88], [5.95, 5.47, 12.03], [2.57, 4.8, 12.65], [3.88, 0.46, 12.77], [4.82, 3.09, 13.17], [0.88, 6.0, 13.19], [2.2, 2.19, 13.57], [6.5, 0.85, 13.71], [0.32, 4.28, 14.37], [4.63, 5.6, 14.51], [2.0, 6.52, 14.94], [6.0, 2.52, 14.92], [2.91, 3.92, 15.32], [4.18, 1.43, 15.41], [0.98, 2.08, 15.96], [6.33, 6.36, 16.21], [5.46, 3.67, 16.61], [2.67, 0.87, 16.69], [1.22, 4.71, 17.12], [3.69, 5.84, 17.17], [3.0, 2.74, 17.82], [5.34, 1.19, 17.88], [1.24, 0.38, 18.12], [4.33, 4.28, 18.42], [2.8, 4.82, 29.09], [1.28, 6.33, 29.09], [3.75, 0.44, 29.12], [5.47, 5.58, 28.15], [2.89, 6.42, 26.87], [4.63, 1.32, 26.88], [3.76, 3.87, 26.93], [5.47, 5.58, 25.81], [2.88, 4.75, 24.65], [1.21, 6.42, 24.66], [3.76, 0.45, 24.65], [5.45, 5.56, 23.51], [2.94, 6.4, 22.32], [4.58, 1.33, 22.3], [3.73, 3.84, 22.27], [5.44, 5.63, 21.25], [2.82, 4.7, 19.86], [1.24, 6.4, 20.38], [3.8, 0.41, 19.94], [5.89, 5.48, 18.78], [6.22, 1.4, 29.09], [4.7, 2.91, 29.09], [0.33, 3.86, 29.12], [2.04, 2.16, 28.15], [6.31, 3.0, 26.87], [1.21, 4.74, 26.88], [0.33, 0.45, 26.93], [2.04, 2.16, 25.81], [6.3, 1.33, 24.65], [4.64, 2.99, 24.66], [0.34, 3.87, 24.65], [2.06, 2.16, 23.47], [6.24, 2.97, 22.46], [1.26, 4.75, 22.46], [0.31, 0.47, 22.49], [2.05, 2.17, 20.79], [6.34, 1.19, 20.24], [4.71, 2.99, 19.96], [0.26, 4.01, 20.42], [0.49, 2.74, 18.49]], "largest_force_eV_per_A": 0.035}, "notes_on_the_results": {"warnings": ["The joined cell has rearranged, moving an atom of V in V₃Si by 1.7 Å, and another search could end elsewhere."]}, "run_times": ["structure search with the learned potential PET-MAD and D3 (82 atoms): 225 s on 16 vCPUs (Intel Xeon).", "r²SCAN+rVV10 relaxation of a slab in our DFT code, 8 runs (40 to 82 atoms): 28 to 556 s each on 16 vCPUs (AMD EPYC, Intel Xeon).", "r²SCAN+rVV10 single point of a slab in our DFT code, 7 runs (40 to 82 atoms): 51 to 422 s each on 16 vCPUs (Intel Xeon)."]}